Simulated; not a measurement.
{"material": "amorphous Nb₅₈Zr₁₈Te₂₄ oxide", "family": "optical oxide films and glasses", "design": {"base": "Nb", "second": "Te", "second_percent": 24, "third": "Zr", "third_percent": 18, "fourth": null, "fourth_percent": 0}, "nominal_atomic_percent": {"Nb": 17.63, "O": 69.6, "Te": 7.29, "Zr": 5.47}, "method": "One cell of this glass, which learned potentials quenched from the melt and DFT then relaxed. One cell's values scatter about the glass's. Springs kept the hot anions from pairing. So fast a quench leaves more disorder than a real glass has, and the composition may really crystallise or unmix. VASP then calculated the cells in r²SCAN+rVV10 at one k-point, without spin. A cell counts as relaxed if no force is over 0.15 eV/Å. A learned potential proposes how the ions follow a strain or a field, and directions in which it slides are pinned. That can leave one cell's modulus a fifth too high. The moduli are Voigt's averages, an upper bound. Neighbours are counted within 1.32 times the cation's usual distance to its three nearest anions, and their means are over the cations. The mean bond length averages each kind of bond's median. The formation energy is from the elements' crystals and molecules, whose runs had their own cutoff and k-meshes, with no correction. The electrons' responses are plain r²SCAN's. The spectrum is of independent electrons on a finer mesh, with the empty bands raised by HSE06's shift. Tauc's line is fitted where α is 30,000 to 200,000 per cm, and no gap is given where it ends well below the cells' lowest transitions. The index is at 633 nm, from ε∞ in a finite field, with that spectrum's dispersion.", "check_against_measurements": {"summary": "Against measurements on dense films and bulk glasses of oxides and oxynitrides, this method's mean error, and its root-mean-square error in a change, were: density 1% low and 5% (45 cases); Young's modulus 18% low and 21% (29 cases); index 1% high and 3% (34 cases); dielectric constant κ 3% low and 37% (76 cases); Tauc gap 13% low and 23% (31 cases, and 1 with no value). Over amorphous materials of all sorts, they were 1% high and 2% for 50 bond lengths, and 1% high and 13% for 53 coordination numbers. No formation energy or thermal conductivity was compared.", "properties": {"density": {"bar": "met", "least_change_taken_as_resolved": "12%"}, "Young's modulus": {"bar": "missed, with an error in a change of 21% (23% among films), against a bar of 11% and 64% for predicting no change", "least_change_taken_as_resolved": "26%"}, "refractive index": {"bar": "missed, with an error in a change of 4.1% among films, against a bar of 3.5% and 19% for predicting no change", "least_change_taken_as_resolved": "7%"}, "dielectric constant κ": {"bar": "missed, with an error in a change of 37% (45% among films), against a bar of 15% and 90% for predicting no change", "least_change_taken_as_resolved": "57%"}, "Tauc gap": {"bar": "missed, with an error in a change of 23%, against a bar of 9% and 39% for predicting no change", "least_change_taken_as_resolved": "26%"}, "mean bond length": {"bar": "missed, with an error in a change of 2.7% among films, against a bar of 2% and 22% for predicting no change", "least_change_taken_as_resolved": "4%"}, "mean coordination number": {"bar": "missed, with an error in a change of 13% (15% among films), against a bar of 10% and 69% for predicting no change", "least_change_taken_as_resolved": "17%"}}}, "atoms_in_the_cell": {"Nb": 18, "O": 71, "Te": 7, "Zr": 6}, "density_g_per_cm3": 4.929, "youngs_modulus_gpa": 74.95, "mean_coordination": 5.645, "mean_bond_length_angstrom": 2.013, "formation_energy_ev_per_atom": -2.629, "bulk_modulus_gpa": 53.876, "shear_modulus_gpa": 29.551, "failures": [], "structure_from_the_learned_potential": {"cubic_cell_side_angstrom": 11.353, "positions_angstrom": {"Nb": [[0.235, 10.098, 3.952], [4.483, 2.783, 3.754], [9.403, 4.987, 4.982], [8.082, 1.299, 2.338], [8.658, 6.504, 8.443], [3.149, 0.34, 10.231], [5.197, 5.907, 9.94], [0.142, 7.887, 6.533], [3.772, 6.323, 4.337], [4.732, 2.041, 7.425], [1.785, 1.37, 3.289], [10.135, 1.466, 5.54], [10.002, 2.526, 0.043], [7.021, 0.715, 5.681], [2.511, 4.695, 8.248], [8.172, 5.794, 0.362], [7.754, 8.472, 5.821], [3.738, 8.298, 6.697]], "O": [[7.684, 8.091, 7.656], [4.304, 3.952, 7.373], [4.43, 1.508, 9.153], [10.42, 0.444, 10.917], [10.546, 4.304, 3.708], [7.806, 10.368, 5.891], [2.412, 3.507, 9.579], [3.034, 9.915, 7.134], [4.199, 4.784, 11.073], [0.913, 11.157, 2.48], [7.465, 7.008, 1.536], [0.356, 2.97, 11.154], [10.043, 6.806, 1.029], [9.053, 6.532, 3.624], [9.525, 8.201, 5.649], [6.743, 3.253, 7.439], [5.402, 7.638, 10.697], [2.719, 3.012, 4.449], [1.871, 0.541, 8.935], [6.773, 6.767, 5.384], [6.92, 4.637, 1.848], [1.593, 11.157, 4.887], [1.94, 7.452, 6.93], [5.393, 9.127, 5.695], [7.933, 10.995, 1.947], [6.155, 2.187, 2.574], [7.935, 10.75, 9.824], [3.151, 1.636, 0.145], [7.611, 4.572, 4.522], [8.357, 1.561, 4.322], [7.702, 2.241, 0.595], [6.778, 4.866, 10.719], [0.991, 7.959, 11.043], [7.101, 8.599, 3.743], [3.195, 1.377, 6.701], [4.584, 10.329, 10.275], [8.367, 5.308, 6.827], [1.506, 4.174, 6.75], [6.005, 0.545, 7.22], [9.239, 2.174, 9.513], [1.564, 2.679, 2.061], [0.313, 9.648, 6.987], [4.334, 6.344, 6.217], [10.516, 8.946, 2.654], [9.956, 3.408, 6.125], [4.944, 6.883, 2.989], [9.226, 4.814, 9.112], [9.39, 4.32, 0.487], [10.198, 11.068, 4.651], [3.328, 8.131, 4.735], [11.041, 5.956, 5.598], [0.668, 8.407, 4.662], [3.629, 1.061, 3.211], [11.204, 1.02, 6.934], [1.888, 10.446, 11.102], [4.996, 4.674, 4.474], [4.933, 8.456, 8.2], [1.437, 5.394, 0.478], [4.116, 3.625, 2.036], [10.688, 9.604, 9.669], [10.322, 7.217, 8.004], [8.601, 1.376, 6.818], [8.322, 7.042, 10.242], [1.208, 5.87, 9.024], [3.747, 6.101, 8.794], [6.113, 11.236, 4.131], [0.315, 2.16, 4.486], [2.126, 5.577, 3.902], [5.551, 2.158, 5.277], [6.387, 5.871, 8.356], [9.881, 1.785, 1.809]], "Te": [[0.248, 6.242, 10.637], [9.564, 11.311, 9.23], [5.952, 9.199, 9.628], [5.442, 9.505, 3.813], [10.705, 7.064, 2.761], [0.142, 9.793, 0.016], [6.007, 3.252, 0.88]], "Zr": [[1.654, 0.008, 6.986], [2.474, 3.616, 0.389], [6.865, 6.216, 3.318], [0.974, 4.209, 4.851], [6.112, 5.03, 6.449], [8.67, 3.304, 7.867]]}}, "structure_relaxed_by_dft": {"cubic_cell_side_angstrom": 11.27, "positions_angstrom": {"Nb": [[0.349, 9.857, 4.174], [4.453, 2.803, 3.658], [9.276, 4.858, 4.826], [8.018, 1.277, 2.329], [8.565, 6.462, 8.303], [3.088, 0.274, 10.259], [5.172, 5.918, 9.713], [0.203, 7.58, 6.346], [3.652, 6.362, 4.304], [4.73, 2.05, 7.506], [1.763, 1.276, 3.224], [10.125, 1.339, 5.558], [9.849, 2.532, 0.051], [6.939, 0.752, 5.609], [2.532, 4.794, 8.247], [8.066, 5.82, 0.334], [7.759, 8.448, 5.669], [3.932, 8.039, 7.013]], "O": [[7.778, 8.077, 7.495], [4.319, 4.002, 7.531], [4.405, 1.493, 9.195], [10.239, 0.43, 10.839], [10.466, 4.158, 3.626], [7.777, 10.346, 5.771], [2.116, 3.478, 9.392], [2.935, 9.525, 7.397], [3.945, 4.772, 10.484], [0.89, 10.961, 2.581], [7.293, 7.006, 1.493], [0.307, 2.948, 11.1], [9.839, 6.885, 0.943], [8.934, 6.408, 3.516], [9.523, 8.16, 5.427], [6.723, 3.216, 7.423], [5.242, 7.482, 10.721], [2.756, 3.014, 4.436], [1.922, 0.446, 8.862], [6.81, 6.672, 5.297], [6.861, 4.6, 1.764], [1.836, 11.016, 4.821], [1.909, 7.196, 6.852], [5.415, 8.981, 5.845], [7.804, 10.886, 1.975], [6.11, 2.172, 2.485], [7.792, 10.73, 9.668], [3.057, 1.662, 0.152], [7.501, 4.406, 4.444], [8.279, 1.551, 4.299], [7.662, 2.21, 0.541], [6.639, 4.864, 10.591], [0.938, 7.981, 11.226], [6.884, 8.593, 3.724], [3.266, 1.298, 6.695], [4.589, 10.294, 10.507], [8.36, 5.202, 6.709], [1.565, 4.292, 6.747], [6.019, 0.623, 7.213], [9.195, 2.13, 9.419], [1.53, 2.656, 2.061], [0.396, 9.523, 6.334], [4.346, 6.199, 6.108], [10.399, 8.895, 2.723], [9.98, 3.347, 6.055], [4.796, 7.008, 2.963], [9.119, 4.794, 9.077], [9.286, 4.34, 0.494], [10.157, 10.963, 4.602], [3.337, 8.12, 4.944], [10.95, 5.846, 5.478], [0.755, 8.02, 4.403], [3.641, 1.106, 3.077], [11.236, 0.872, 6.916], [1.75, 10.453, 11.156], [5.005, 4.775, 4.245], [5.298, 8.735, 8.337], [1.293, 5.379, 0.552], [4.109, 3.677, 1.885], [10.59, 9.514, 9.657], [10.3, 7.105, 7.856], [8.6, 1.347, 6.796], [8.126, 7.033, 10.081], [1.453, 6.084, 9.174], [3.816, 6.572, 8.453], [5.839, 11.159, 4.274], [0.401, 2.055, 4.5], [2.055, 5.518, 3.866], [5.529, 2.349, 5.239], [6.395, 5.894, 8.146], [9.815, 1.741, 1.801]], "Te": [[0.234, 6.331, 10.598], [9.473, 11.221, 9.121], [6.031, 9.181, 9.992], [5.176, 9.393, 3.971], [10.594, 7.036, 2.679], [0.001, 9.786, 0.143], [5.951, 3.213, 0.793]], "Zr": [[1.789, 11.119, 6.913], [2.308, 3.593, 0.31], [6.684, 6.173, 3.257], [0.963, 4.106, 4.833], [6.104, 4.9, 6.275], [8.672, 3.281, 7.784]]}}, "run_times": ["melt and quench on the learned potential PET-MAD-S 1.6 (with VASP's single points, to correct its pressure), 6 runs (102 atoms): 3,679 to 7,915 s each on 4 vCPUs (AMD EPYC, Intel Xeon).", "r²SCAN+rVV10 relaxation in VASP, 6 runs (102 atoms): 294 to 1,904 s each on 16 vCPUs (AMD EPYC, Intel Xeon).", "r²SCAN response to a field in VASP, 4 runs (102 atoms): 1,929 to 4,924 s each on 16 vCPUs (AMD EPYC, Intel Xeon).", "r²SCAN response to a field in VASP (again, by damped steps, as the Born charges had missed their sum rule), 3 runs (102 atoms): 3,509 to 5,080 s each on 16 vCPUs (AMD EPYC, Intel Xeon).", "r²SCAN+rVV10 force constants in VASP, 4 runs (102 atoms): 624 to 707 s each on 16 vCPUs (AMD EPYC).", "r²SCAN+rVV10 elastic constants in VASP, 6 runs (102 atoms): 880 to 1,718 s each on 16 vCPUs (AMD EPYC, Intel Xeon).", "HSE06 levels in VASP, 4 runs (102 atoms): 225 to 382 s each on 16 vCPUs (AMD EPYC, Intel Xeon).", "r²SCAN optical spectrum in VASP, 4 runs (102 atoms): 577 to 1,021 s each on 16 vCPUs (AMD EPYC, Intel Xeon)."]}